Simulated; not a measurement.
{"formula": "Ni2MnF6", "space_group": "P-31m", "property": "orbital make-up of the electronic states", "method": {"name": "r²SCAN+U (U = 2.4 eV on Ni and 1.7 eV on Mn), with Löwdin's projections of the states", "program": "our DFT code", "known_error": "In our tests on eleven compounds of Cr to Ni, VASP's U, which acts on other orbitals than our DFT code's, gave the d states 1 to 9 points more of the valence edge, in one made the lowest empty state another band's, and moved the d states' centre up by up to 0.4 eV and the anion's p down by up to 0.6 in the five where those were compared, while another choice of orbitals often changes a share by 10 to 60% of itself."}, "notes": ["Our DFT code projects the states on free atoms' orbitals, made orthogonal by Löwdin's method, and our own script averages over energy, so counts and shares are approximate.", "A shell's centre is the mean energy of the middle 80% of its filled states, over all its element's atoms, and its marks are the means around their 10% and 90% points. Its count includes its share of the bonds, so a formally empty shell has one too.", "What a shell has below the lowest energy that is counted, as in the 2s bands of N, O and F, is left out, so its count can be short.", "Energies are from the valence-band top, and states are counted down to −12 eV. A shell may have gaps between its marks, so its centre is a mean and needn't be a level. Weight in a distant band can pull a mark far out, and the centre too.", "The U lowers the filled states of the shell that it acts on and raises the empty ones, so these figures depend on its size.", "The shares of the highest filled and the lowest empty state are means over any states that are degenerate with them. Those within 0.3 eV can differ, since a flatter band nearby can outweigh that state.", "The rest of the states lies in shells that aren't named, such as most elements' outer s, or in no orbital, as between the atoms. Most metals' empty p shells aren't projected on, so their neighbours' counts and shares take in part of that weight.", "The remaining notes are on the crystal's structure and ground state.", "In our tests on five chlorides and bromides, the gap in r²SCAN with a U was up to 1.5 eV too narrow. We have tested no fluoride, whose gap may be several eV too narrow.", "r²SCAN+U can choose the wrong magnetic order, or give one to a crystal that really has none."], "values": {"filled_shells": {"Ni 3d": {"electrons_per_atom": 8.2, "centre_eV": -2.73, "lower_mark_eV": -6.0, "upper_mark_eV": -1.4}, "Mn 3d": {"electrons_per_atom": 5.1, "centre_eV": -1.49, "lower_mark_eV": -4.8, "upper_mark_eV": -0.1}, "F 2p": {"electrons_per_atom": 5.7, "centre_eV": -4.32, "lower_mark_eV": -6.2, "upper_mark_eV": -2.0}}, "shares_within_0.3_eV_of_the_valence_band_top_percent": {"Mn 3d": 69, "F 2p": 23, "Ni 3d": 6, "the rest": 3}, "shares_within_0.3_eV_of_the_conduction_band_bottom_percent": {"Ni 3d": 87, "F 2p": 7, "the rest": 6}, "shares_of_the_highest_filled_state_percent": {"Mn 3d": 65, "F 2p": 27, "Ni 3d": 6, "the rest": 2}, "shares_of_the_lowest_empty_state_percent": {"Ni 3d": 88, "F 2p": 3, "the rest": 9}, "other_spins_edge_below_the_valence_band_top_eV": 1.32, "other_spins_edge_above_the_conduction_band_bottom_eV": 0.49, "top_and_bottom_have_opposite_spins": false}, "structure": {"cell": {"a": 5.129, "c": 4.606}, "sites": [["Ni", "2c", "1/3", "2/3", 0], ["Mn", "1b", 0, 0, 0.5], ["F", "6k", 0.3416, 0, 0.2353]], "relaxed_in": "r²SCAN+U (U = 2.4 eV on Ni and 1.7 eV on Mn)", "starting_structure": "a calculated one from the Alexandria database"}, "ground_state": {"method": "r²SCAN+U", "program": "our DFT code", "energy_above_hull_meV_per_atom": 7, "magnetic_order": "ferrimagnetic"}, "run_times": {"this_property": ["Our DFT code, r²SCAN+U single point with density of states (9 atoms, 6×6×6 k-mesh, 2,028-point k-mesh for the density of states, spin-polarised): 19 s on 16 vCPUs (AMD EPYC)."]}}